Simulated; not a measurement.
{"material": "amorphous SiO₂/largely crystalline HfO₂ with an oxide layer of 50% Sm and 50% Ti", "family": "dipole layers between amorphous silica and largely crystalline hafnia", "design": {"dopant": "Ti", "codopant": "Sm", "share": 50}, "added_cations_1e14_per_cm2": {"Sm": 3.63, "Ti": 3.63}, "method": "Learned potentials made this structure. NEP89 quenched the two films, and PET-MAD relaxed them, and then, with every mass set to 25 u, melted the middle of the stack at 5000 K, held it at 3200 K for 4.5 ps, cooled it to 1400 K in 9 ps and then to 100 K, and relaxed it. r²SCAN in our DFT code at 500 eV (PAW, Γ point, dipole correction) then relaxed it for up to 12 steps, towards 0.12 eV/Å. Atoms tagged 0 stayed where the potentials put them, and those tagged 2 moved as one body. The undoped stacks' and crystalline oxides' values were calculated beforehand in our DFT code, with the same PAW files. A threshold shift is the vacuum step of a blank, which is the same stack with a layer of HfO₂, less this stack's. The learned potential is poor for open 4f shells, so it melted Y in place of Sm, and only the DFT relaxation tells the two apart. There Sm is trivalent, with its 4f electrons held in the core, so their levels are left out of the gap.", "check_against_measurements": "This method missed its check: for six elements, differences between mean shifts were 0.32 V off, where 0.25 was allowed and predicting no change gives 0.44. That supports a large change's direction, and not its size. The other quantities are unchecked. No measured shift was compared for Sm. Measured with Ti alone, in other stacks: about +0.25 V for 1 nm of its oxide (Maeng et al., Applied Physics Letters 96, 082905, 2010).", "limits": "There is no silicon channel, gate metal or fixed charge, and the layer was put at the interface by hand. The potentials have no explicit long-range electrostatics. PET-MAD's energies favour large dipoles more than r²SCAN's do, so it probably exaggerates differences between layers. The slab's free faces can set its gap. The melt's height is fixed by an assumed volume for each oxide, which the added thickness mostly repeats.", "note": "This is one small glass. Its step scatters from glass to glass by 0.6 to 1.2 V, depending on the layer, so only the mean of many is a prediction. A state's shares are as our DFT code divides it among the atoms, and another division would give other shares.", "caution": "Some of these results are doubtful; see the notes after them.", "zero_of_the_shifts": "The blank only adds HfO₂ to HfO₂, which should shift nothing, yet its vacuum step lies 0.26 ± 0.05 V from that of the stack with no layer, for an unknown cause. So the zero of these shifts is unsure by about that much, and those from the blank were mostly more negative than the measured ones. This layer's mean shift is negative from the blank and positive from the stack with no layer, so the calculation doesn't show which way it moves a threshold.", "threshold_shift_of_all_cells_V": {"mean": -0.202, "standard_error": 0.065, "cells": 126, "mean_from_the_stack_with_no_layer": 0.062}, "r2SCAN": {"vacuum_step_hafnia_less_silica_eV": -1.71, "slab_gap_eV": 3.234, "highest_filled_state_shares": {"Si": 0.03, "O": 0.96, "Hf": 0.01, "Sm": 0.0, "Ti": 0.0}, "lowest_empty_state_shares": {"Si": 0.02, "O": 0.21, "Hf": 0.01, "Sm": 0.0, "Ti": 0.77}, "threshold_shift_V": 0.105, "largest_force_left_eV_per_angstrom": 0.116, "dopants": {"Sm": {"effective_coordination_number": 5.67, "oxygen_bond_angstrom": 2.335, "share_of_its_oxygens_on_Si": 0.31, "share_of_its_oxygens_on_Hf": 0.75}, "Ti": {"effective_coordination_number": 4.45, "oxygen_bond_angstrom": 1.9, "share_of_its_oxygens_on_Si": 0.45, "share_of_its_oxygens_on_Hf": 0.6}}, "Si_O_Si_bridges": 39, "oxygens_on_one_Si": 18, "O_O_bonds": 0}, "structure_from_the_learned_potentials": {"cell_angstrom": [10.5, 10.5, 29.0], "elements": "Si Si O O Si O O Si O Si Si Si O O O O Si Si O O O O Si O O O O O Si O Si O O O O O Si O Si O Si O O O O O O O O O Si O Si Si Si Si O Si O O O O O Si Si O O O O O O Si O Hf O Hf O O O O O O O O O Hf O Hf Hf O O O O O O Hf Hf O Hf Hf O O O O O O Hf Hf O Hf Hf Hf O O Hf O Hf O O Hf O Hf O O Hf Hf O Hf O O O O O O Hf O O O O Hf O Hf O O Sm O Ti Sm O O Sm O Sm O O O O O Ti O Ti O O Ti O O", "tags": "0110000100011010001011010101101001010110101110000001011100011110110101012221211111212112122112121111211222211121222122222222121122211122112211111111111111111111111111", "positions_angstrom": [[4.136, 7.156, 6.207], [5.872, 10.029, 13.027], [7.478, 2.626, 11.015], [8.192, 3.64, 8.526], [0.783, 10.255, 5.859], [3.46, 0.611, 8.892], [5.888, 6.121, 8.426], [2.556, 7.66, 10.388], [10.328, 5.417, 7.804], [1.398, 2.364, 6.353], [1.23, 7.497, 5.778], [4.891, 7.451, 14.052], [7.311, 9.916, 13.763], [1.045, 3.868, 5.929], [2.532, 3.066, 10.232], [9.166, 0.664, 8.724], [3.33, 0.616, 7.284], [4.938, 7.411, 8.823], [1.106, 10.26, 16.515], [4.761, 0.127, 6.745], [4.039, 8.112, 15.324], [6.21, 6.929, 14.812], [5.347, 4.935, 7.404], [3.19, 0.578, 11.553], [4.253, 4.158, 8.313], [5.266, 8.493, 12.873], [7.31, 9.97, 6.96], [1.65, 6.614, 9.53], [8.715, 9.81, 14.509], [4.71, 5.647, 6.088], [8.52, 3.506, 10.132], [0.608, 2.029, 7.734], [0.932, 1.259, 5.224], [1.0, 0.753, 10.025], [3.703, 7.352, 7.766], [3.968, 4.853, 10.865], [5.804, 9.42, 7.029], [5.17, 2.446, 10.022], [3.74, 4.709, 14.448], [8.168, 1.87, 6.579], [10.457, 1.566, 9.154], [9.794, 10.191, 6.456], [4.8, 0.275, 13.963], [6.148, 0.342, 11.618], [2.028, 7.658, 11.946], [0.265, 6.257, 5.335], [1.03, 7.616, 7.408], [5.348, 8.243, 5.96], [2.071, 10.156, 6.878], [5.714, 8.797, 8.532], [7.937, 3.423, 6.952], [9.961, 2.774, 10.107], [8.584, 0.428, 7.203], [2.512, 0.205, 10.149], [4.055, 3.584, 9.796], [9.874, 6.033, 11.161], [6.418, 3.913, 6.775], [10.377, 4.962, 6.242], [2.784, 7.264, 5.351], [0.71, 5.112, 11.464], [10.018, 9.726, 13.519], [8.673, 4.923, 10.963], [5.205, 2.547, 12.607], [0.256, 6.779, 8.573], [6.015, 1.968, 11.347], [3.041, 3.768, 13.247], [2.973, 2.084, 6.654], [9.7, 6.968, 9.776], [0.846, 8.879, 5.008], [9.121, 0.796, 15.174], [8.918, 4.305, 5.997], [9.174, 2.073, 16.259], [3.535, 0.28, 23.928], [10.155, 7.278, 22.464], [6.021, 2.029, 22.164], [8.444, 7.454, 17.127], [6.019, 5.528, 22.171], [2.351, 6.794, 19.73], [7.372, 3.919, 19.355], [7.006, 5.842, 17.043], [1.12, 4.484, 17.613], [7.582, 7.281, 19.354], [0.77, 9.026, 22.172], [8.783, 8.622, 15.555], [0.767, 5.529, 22.177], [0.705, 5.814, 16.132], [4.108, 8.959, 18.065], [2.242, 2.029, 23.556], [2.159, 8.704, 15.82], [8.784, 3.777, 23.933], [8.744, 2.034, 21.969], [3.997, 6.129, 13.655], [6.727, 8.788, 17.408], [3.497, 2.035, 21.972], [4.74, 3.752, 20.301], [10.155, 3.778, 22.461], [3.486, 1.573, 13.256], [2.466, 4.704, 15.52], [2.122, 2.842, 16.767], [3.263, 2.354, 19.769], [6.02, 9.027, 22.169], [9.296, 6.019, 15.611], [1.635, 1.785, 18.545], [3.496, 9.026, 21.975], [3.533, 3.778, 23.931], [8.742, 5.527, 21.976], [2.241, 5.527, 23.561], [3.237, 8.71, 19.869], [3.856, 2.747, 17.86], [8.718, 8.835, 19.941], [2.241, 9.026, 23.559], [0.38, 0.126, 18.387], [8.784, 0.281, 23.923], [8.782, 7.278, 23.934], [7.49, 9.026, 23.557], [10.017, 7.147, 20.42], [10.158, 0.278, 22.456], [6.342, 3.777, 23.982], [3.492, 5.527, 21.974], [7.492, 2.029, 23.553], [3.532, 7.277, 23.929], [4.908, 0.279, 22.458], [6.345, 0.28, 23.982], [1.092, 3.776, 23.988], [0.822, 5.483, 19.396], [7.49, 5.527, 23.559], [1.878, 9.669, 14.058], [5.786, 10.258, 18.521], [1.095, 0.279, 23.982], [1.092, 7.28, 23.992], [6.342, 7.278, 23.985], [2.625, 1.655, 15.216], [4.35, 0.294, 20.055], [1.603, 9.608, 19.495], [4.904, 3.778, 22.457], [8.744, 9.024, 21.974], [7.192, 10.214, 19.887], [9.548, 8.957, 18.149], [0.77, 2.03, 22.169], [4.905, 7.276, 22.458], [1.455, 7.31, 17.105], [8.409, 5.507, 19.851], [4.73, 7.209, 20.376], [10.017, 4.173, 20.282], [8.12, 1.825, 19.693], [2.257, 9.138, 9.89], [0.813, 0.784, 14.519], [7.384, 5.073, 15.046], [4.173, 7.401, 10.251], [4.481, 5.507, 18.235], [5.861, 3.734, 17.721], [2.318, 4.168, 19.942], [5.238, 7.24, 17.06], [1.188, 7.265, 14.609], [6.363, 1.578, 18.151], [9.837, 7.099, 12.392], [9.791, 0.252, 20.233], [9.281, 1.501, 17.791], [2.357, 4.338, 11.541], [0.219, 2.492, 15.834], [3.85, 5.54, 19.927], [1.223, 1.64, 13.124], [9.618, 5.976, 18.21], [0.723, 8.189, 13.107], [7.999, 3.152, 16.044], [5.078, 4.278, 15.273]]}, "structure_after_r2SCAN": {"cell_angstrom": [10.5, 10.5, 29.0], "elements": "Si Si O O Si O O Si O Si Si Si O O O O Si Si O O O O Si O O O O O Si O Si O O O O O Si O Si O Si O O O O O O O O O Si O Si Si Si Si O Si O O O O O Si Si O O O O O O Si O Hf O Hf O O O O O O O O O Hf O Hf Hf O O O O O O Hf Hf O Hf Hf O O O O O O Hf Hf O Hf Hf Hf O O Hf O Hf O O Hf O Hf O O Hf Hf O Hf O O O O O O Hf O O O O Hf O Hf O O Sm O Ti Sm O O Sm O Sm O O O O O Ti O Ti O O Ti O O", "tags": "0110000100011010001011010101101001010110101110000001011100011110110101012221211111212112122112121111211222211121222122222222121122211122112211111111111111111111111111", "positions_angstrom": [[4.136, 7.156, 6.207], [5.811, 9.895, 12.84], [7.468, 2.596, 11.011], [8.192, 3.64, 8.526], [0.783, 10.255, 5.859], [3.46, 0.611, 8.892], [5.888, 6.121, 8.426], [2.544, 7.6, 10.329], [10.328, 5.417, 7.804], [1.398, 2.364, 6.353], [1.23, 7.497, 5.778], [4.791, 7.308, 13.762], [7.262, 9.696, 13.526], [1.045, 3.868, 5.929], [2.505, 3.031, 10.128], [9.166, 0.664, 8.724], [3.33, 0.616, 7.284], [4.938, 7.411, 8.823], [1.014, 10.094, 16.34], [4.761, 0.127, 6.745], [3.985, 7.985, 15.039], [6.122, 6.724, 14.449], [5.347, 4.935, 7.404], [3.18, 0.448, 11.494], [4.253, 4.158, 8.313], [5.161, 8.39, 12.615], [7.31, 9.97, 6.96], [1.657, 6.528, 9.488], [8.642, 9.629, 14.308], [4.71, 5.647, 6.088], [8.51, 3.478, 10.121], [0.608, 2.029, 7.734], [0.932, 1.259, 5.224], [0.986, 0.697, 9.998], [3.703, 7.352, 7.766], [3.933, 4.793, 10.845], [5.804, 9.42, 7.029], [5.176, 2.427, 9.977], [3.625, 4.587, 14.258], [8.168, 1.87, 6.579], [10.46, 1.554, 9.149], [9.794, 10.191, 6.456], [4.798, 0.137, 13.843], [6.112, 0.278, 11.479], [1.998, 7.583, 11.868], [0.265, 6.257, 5.335], [1.03, 7.616, 7.408], [5.348, 8.243, 5.96], [2.071, 10.156, 6.878], [5.714, 8.797, 8.532], [7.937, 3.423, 6.952], [9.958, 2.753, 10.113], [8.584, 0.428, 7.203], [2.487, 0.123, 10.095], [4.046, 3.546, 9.767], [9.822, 6.019, 11.131], [6.418, 3.913, 6.775], [10.377, 4.962, 6.242], [2.784, 7.264, 5.351], [0.637, 5.073, 11.416], [9.975, 9.621, 13.351], [8.621, 4.91, 10.929], [5.19, 2.45, 12.569], [0.256, 6.779, 8.573], [6.0, 1.909, 11.294], [2.947, 3.6, 13.092], [2.973, 2.084, 6.654], [9.703, 6.994, 9.769], [0.846, 8.879, 5.008], [9.001, 0.61, 14.983], [8.918, 4.305, 5.997], [9.085, 1.862, 16.07], [3.427, -0.029, 23.716], [10.047, 6.968, 22.252], [5.913, 1.719, 21.952], [8.378, 7.225, 16.894], [5.911, 5.218, 21.959], [2.266, 6.504, 19.555], [7.26, 3.718, 19.06], [6.995, 5.635, 16.704], [1.118, 4.294, 17.456], [7.512, 7.006, 19.089], [0.662, 8.717, 21.96], [8.717, 8.432, 15.338], [0.659, 5.219, 21.965], [0.693, 5.679, 16.022], [3.958, 8.718, 17.798], [2.134, 1.72, 23.344], [2.164, 8.575, 15.723], [8.675, 3.468, 23.72], [8.636, 1.724, 21.756], [3.842, 5.992, 13.433], [6.641, 8.511, 17.162], [3.389, 1.726, 21.76], [4.643, 3.443, 20.118], [10.046, 3.469, 22.249], [3.451, 1.437, 13.186], [2.364, 4.563, 15.326], [2.012, 2.624, 16.634], [3.188, 2.046, 19.566], [5.912, 8.718, 21.957], [9.313, 5.852, 15.39], [1.521, 1.547, 18.375], [3.387, 8.717, 21.763], [3.425, 3.468, 23.718], [8.633, 5.218, 21.764], [2.133, 5.217, 23.349], [3.14, 8.409, 19.641], [3.754, 2.457, 17.661], [8.621, 8.558, 19.729], [2.133, 8.717, 23.347], [0.279, -0.124, 18.212], [8.676, -0.029, 23.71], [8.674, 6.968, 23.722], [7.382, 8.717, 23.345], [9.915, 6.847, 20.212], [10.05, -0.031, 22.243], [6.234, 3.467, 23.77], [3.384, 5.218, 21.762], [7.384, 1.72, 23.34], [3.424, 6.968, 23.717], [4.8, -0.031, 22.246], [6.236, -0.03, 23.77], [0.984, 3.467, 23.776], [0.752, 5.181, 19.265], [7.382, 5.217, 23.347], [1.84, 9.543, 13.931], [5.686, 9.95, 18.272], [0.987, -0.03, 23.77], [0.984, 6.971, 23.78], [6.234, 6.969, 23.772], [2.588, 1.487, 15.083], [4.275, -0.021, 19.856], [1.536, 9.362, 19.291], [4.796, 3.468, 22.245], [8.636, 8.715, 21.762], [7.079, 9.892, 19.65], [9.477, 8.706, 17.947], [0.662, 1.72, 21.957], [4.797, 6.966, 22.246], [1.519, 7.15, 16.98], [8.334, 5.243, 19.601], [4.648, 6.909, 20.148], [9.893, 3.858, 20.068], [7.984, 1.584, 19.503], [2.234, 9.064, 9.787], [0.708, 0.61, 14.345], [7.433, 4.906, 14.629], [4.162, 7.358, 10.236], [4.392, 5.172, 18.031], [5.823, 3.424, 17.295], [2.239, 3.862, 19.762], [5.12, 6.916, 16.768], [1.159, 7.161, 14.522], [6.261, 1.248, 17.879], [9.756, 7.036, 12.381], [9.698, -0.051, 20.044], [9.2, 1.265, 17.584], [2.284, 4.282, 11.436], [0.126, 2.29, 15.656], [3.785, 5.22, 19.718], [1.166, 1.5, 12.993], [9.597, 5.724, 17.978], [0.705, 8.104, 13.042], [7.908, 2.938, 15.841], [4.964, 4.163, 15.065]]}, "notes_on_the_results": {"known_limit": "Where our DFT code holds a lanthanide's 4f shell in the core, it uses pslibrary's PAW files with an added f projector. That projector was set by agreement with VASP, so a repeat in VASP isn't wholly independent. "}, "run_times": ["melt and quench of 2 cells with the learned potential PET-MAD, 64 runs (166 atoms): 2,433 to 7,972 s each on 4 vCPUs (AMD EPYC, Intel Xeon).", "r²SCAN relaxation in our DFT code, 128 runs (166 atoms): 126 to 1,040 s each on 16 vCPUs (AMD EPYC, Intel Xeon).", "HSE06 single point in our DFT code, 4 runs (166 atoms): 474 to 921 s each on 16 vCPUs (AMD EPYC)."]}